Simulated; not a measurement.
{"reaction": "MoCl(NMe2)4 → Mo(NMe2)4 + Cl", "what": "Loss of Cl from chlorotetrakis(dimethylamido)molybdenum as a radical, in the gas", "ligands": {"NMe2": "dimethylamido"}, "about": "Each species is calculated as one uncharged molecule in vacuum, in its lowest form found, whatever its form in a real solid, liquid or vapour. Molecules are chosen to fill series, and some have never been made.", "series": ["Loss of Cl from MoClZ4 as a radical, in the gas", "Loss of Cl from MoClₙ(NMe2)₅₋ₙ as a radical, in the gas"], "method": {"program": "The DFT code, in Gaussian basis sets, with all electrons and scalar relativity (X2C).", "structures": "Shapes, conformers and spins were searched with the learned potential OrbMol-v2. The lowest few of each spin were then relaxed in PBE0-D3(BJ), which also gave the harmonic vibrations. That used x2c-TZVPPall on C and H, and the energies' basis on other atoms.", "energies": "Single points on those structures, each with a search for lower electronic states, in x2c-TZVPPall (quadruple zeta from K on) with added diffuse functions, and with no counterpoise correction. Open shells are unrestricted, and so is a singlet where that lowers it. Each species has the spin that is lowest in ωB97M-V, which is the main method. ωB97M(2) is a double hybrid. Its second-order term can fail badly for a partly filled d shell, above all in the first row.", "thermal_terms": "An ideal gas at 1 bar, of rigid rotors with PBE0-D3(BJ)'s unscaled harmonic vibrations. The entropy of modes under about 100 cm⁻¹ is damped by Grimme's formula. Only one conformer counts, so entropies and free energies of floppy molecules are rough. All the methods share these terms, and the spin–orbit shift.", "charges_and_bond_orders": "Intrinsic charges and spin populations come from the DFT code's own form of intrinsic atomic orbitals, and bond orders are Wiberg–Mayer indices in similar orbitals.", "spin_orbit_coupling": "Its shift is that of self-consistent two-component PBE0, in a triple-zeta basis with spin–orbit core potentials on heavy atoms. A light degenerate radical has its first-order lowering instead, and a free F, Cl or Br atom has its hydride's shift plus that lowering (an atom's from the DFT code's built-in PBE atom)."}, "check_against_measurements": "On 30 measured transition metals' bond enthalpies (nearly all to F, Cl or methyl, and none of them to Zr or Hf), ωB97M-V is off by a mean of 18 kJ/mol (4.8%), and passes the marks that were set beforehand. Its changes between like molecules are 23% off, and 47 of the 49 clear ones have the right sign. The other methods' mean errors are PBE0-D3(BJ) 3.7%, r²SCAN-D4 6.2%, ωB97M(2) 5.3%, CCSD(T) 3.8% on 25. CCSD(T)'s leaves out 1 case with a free Cu atom or opposed spins, withheld by a rule made after this check showed that such values can be far off.", "check_of_the_search": "Of 139 random reactions that were searched again, with 2.5 times the effort and other random starts, 0 of 263 species and 2 of 32 saddles came out over 4 kJ/mol lower. The largest fall in a barrier was 41 kJ/mol (13%). The reaction enthalpies moved by a mean of 0.1 kJ/mol (0.04%). That leaves out 1 whose repeat hadn't ended.", "doubts": ["Some of these results are doubtful; see the notes after them."], "products_less_reactants": {"enthalpy_at_298_K_kJ_per_mol": {"ωB97M-V": 278.8, "PBE0-D3(BJ)": 294.2, "r²SCAN-D4": 325.4, "ωB97M(2)": 292.0}, "agreement": "The 4 values agree on its sign. They span 47 kJ/mol, or 17% of ωB97M-V's.", "its_parts_kJ_per_mol": {"ωB97M-V electronic energy": 288.7, "spin–orbit shift": -3.8, "PBE0-D3(BJ) zero-point energy": -8.6, "heating to 298 K": 2.5}, "PBE0-D3(BJ)_entropy_at_298_K_J_per_mol_K": 116, "ωB97M-V_Gibbs_energy_at_1_bar_kJ_per_mol": {"298 K": 244, "500 K": 222, "700 K": 199}, "D3(BJ)_dispersion's_part_of_PBE0's_value_kJ_per_mol": 19.8}, "the_broken_bond_in_PBE0-D3(BJ)": {"ligand": "Cl", "distances_Å": {"Mo–Cl": 2.481}, "bond_order": 0.49, "relaxed_force_constant_N_per_m": 98, "ligand's_intrinsic_charge_e": -0.59, "ligand's_Bader_charge_e": -0.69, "electronic_energy_to_part_the_unrelaxed_fragments_kJ_per_mol": 410, "their_relaxation_afterwards_kJ_per_mol": {"the rest": -106, "the ligand": 0}}, "ceilings_on_the_rate": {"method": "A rough ceiling, as no path was searched: the equilibrium constant, times the rate at which the two products would rejoin if every collision of hard spheres 5 Å across did so, and at most kT/h. A barrier to rejoining, a change of spin or the need to line up makes the real rate lower, perhaps by powers of ten. It's the forward rate alone, in the high-pressure limit, so a small molecule at a reactor's pressure can be far slower, and a surface far faster. The rates aren't checked against measurements, and an error of 10 kJ/mol changes one 8-fold at 300 °C. The methods share their entropies, whose error can be tenfold too, and isn't in the spread.", "200 °C": {"log10_of_the_rate_per_s": {"ωB97M-V": -15.0, "PBE0-D3(BJ)": -16.7, "r²SCAN-D4": -20.1, "ωB97M(2)": -16.4}, "spread_across_methods_in_powers_of_ten": 5.1, "in_ωB97M-V": {"set_by": "the products' parting", "ΔH_kJ_per_mol": 279, "log10_of_the_prefactor_of_exp(−ΔH/RT)_per_s": 15.8}}, "300 °C": {"log10_of_the_rate_per_s": {"ωB97M-V": -9.7, "PBE0-D3(BJ)": -11.1, "r²SCAN-D4": -13.9, "ωB97M(2)": -10.9}, "spread_across_methods_in_powers_of_ten": 4.2, "in_ωB97M-V": {"set_by": "the products' parting", "ΔH_kJ_per_mol": 279, "log10_of_the_prefactor_of_exp(−ΔH/RT)_per_s": 15.7}}, "400 °C": {"log10_of_the_rate_per_s": {"ωB97M-V": -5.9, "PBE0-D3(BJ)": -7.1, "r²SCAN-D4": -9.6, "ωB97M(2)": -7.0}, "spread_across_methods_in_powers_of_ten": 3.6, "in_ωB97M-V": {"set_by": "the products' parting", "ΔH_kJ_per_mol": 279, "log10_of_the_prefactor_of_exp(−ΔH/RT)_per_s": 15.7}}}, "species": [{"species": "MoCl(NMe2)4", "name": "chlorotetrakis(dimethylamido)molybdenum", "formula": "C8H24ClMoN4", "spin": "doublet", "⟨S²⟩_in_ωB97M-V": 0.758, "starts_relaxed": {"by the learned potential": 32, "by DFT, until clearly higher": 1}, "in_PBE0-D3(BJ)": {"bonds_to_the_centre": [{"ligand": "Cl", "count": 1, "distances_Å": {"Mo–Cl": 2.481}, "bond_order": 0.49, "relaxed_force_constant_N_per_m": 98, "ligand's_intrinsic_charge_e": -0.59}, {"ligand": "NMe2", "count": 2, "distances_Å": {"Mo–N": 1.935}, "bond_order": 1.04, "relaxed_force_constant_N_per_m": 321, "ligand's_intrinsic_charge_e": -0.17}, {"ligand": "NMe2", "count": 1, "distances_Å": {"Mo–N": 1.966}, "bond_order": 0.92, "relaxed_force_constant_N_per_m": 296, "ligand's_intrinsic_charge_e": -0.22}, {"ligand": "NMe2", "count": 1, "distances_Å": {"Mo–N": 1.952}, "bond_order": 0.96, "relaxed_force_constant_N_per_m": 303, "ligand's_intrinsic_charge_e": -0.23}], "angles_degrees": {"Cl–Mo–N": [86, 87, 177], "N–Mo–N": [92, 93, 96, 118, 122]}, "centre's_charge_e": {"intrinsic": 1.39, "Bader": 2.2}, "centre's_intrinsic_spin_population": 0.98, "dipole_moment_D": 4.58, "highest_filled_level_eV": -5.37, "orbital_gap_eV": 3.56, "zero_point_energy_kJ_per_mol": 865.7, "entropy_at_298_K_J_per_mol_K": 635, "strongest_harmonic_infrared_bands_[cm⁻¹,km/mol]": [[984, 499], [2983, 211], [2989, 287], [3000, 259], [3022, 98]], "atoms_Å": "Mo 0.000 0.000 0.000; Cl 0.798 -2.348 0.072; C -0.472 -1.312 2.702; N -0.863 -0.350 1.696; C -2.201 0.146 1.957; H 0.560 -1.620 2.573; H -1.095 -2.214 2.653; H -0.595 -0.865 3.696; H -2.264 0.548 2.976; H -2.942 -0.658 1.876; H -2.471 0.936 1.259; C 2.436 1.149 -1.128; N 1.876 0.483 0.022; C 2.872 -0.129 0.860; H 3.134 1.936 -0.817; H 2.988 0.447 -1.768; H 1.654 1.611 -1.732; H 2.424 -0.537 1.763; H 3.382 -0.951 0.344; H 3.617 0.622 1.154; C -0.372 2.766 0.954; N -0.595 1.867 -0.153; C -0.931 2.602 -1.348; H -1.214 3.460 1.077; H 0.532 3.370 0.791; H -0.239 2.212 1.883; H -0.991 1.939 -2.207; H -0.170 3.366 -1.560; H -1.888 3.129 -1.238; C -2.330 -0.193 -1.825; N -0.932 -0.508 -1.639; C -0.477 -1.463 -2.622; H -2.680 0.521 -1.080; H -2.516 0.237 -2.819; H -2.944 -1.099 -1.742; H -0.995 -2.425 -2.516; H -0.676 -1.077 -3.630; H 0.588 -1.651 -2.521"}}, {"species": "Mo(NMe2)4", "name": "tetrakis(dimethylamido)molybdenum", "formula": "C8H24MoN4", "spin": "singlet", "spins_tried": ["singlet", "triplet"], "starts_relaxed": {"by the learned potential": 66, "by DFT, until clearly higher": 3}, "in_PBE0-D3(BJ)": {"bonds_to_the_centre": [{"ligand": "NMe2", "count": 4, "distances_Å": {"Mo–N": 1.934}, "bond_order": 0.99, "relaxed_force_constant_N_per_m": 339, "ligand's_intrinsic_charge_e": -0.28}], "angles_degrees": {"N–Mo–N": [109, 110]}, "centre's_charge_e": {"intrinsic": 1.11, "Bader": 1.9}, "dipole_moment_D": 0.0, "highest_filled_level_eV": -3.98, "orbital_gap_eV": 3.64, "zero_point_energy_kJ_per_mol": 857.1, "entropy_at_298_K_J_per_mol_K": 585, "strongest_harmonic_infrared_bands_[cm⁻¹,km/mol]": [[973, 242], [984, 165], [2972, 979], [3010, 352], [3109, 153]], "atoms_Å": "Mo 0.000 0.000 0.000; C -0.675 2.126 1.977; N 0.197 1.696 0.908; C 1.407 2.483 0.855; H -1.002 3.164 1.826; H -0.179 2.082 2.957; H -1.565 1.496 2.016; H 2.061 2.119 0.060; H 1.965 2.449 1.802; H 1.183 3.540 0.649; C 0.157 -1.987 2.215; N 0.817 -1.376 1.085; C 2.239 -1.632 1.092; H -0.909 -1.752 2.205; H 0.575 -1.644 3.173; H 0.261 -3.081 2.190; H 2.447 -2.708 1.011; H 2.717 -1.133 0.247; H 2.718 -1.278 2.016; C 0.807 1.239 -2.587; N 0.858 0.075 -1.731; C 1.284 -1.101 -2.453; H 0.139 1.090 -3.448; H 0.452 2.106 -2.027; H 1.802 1.479 -2.986; H 0.631 -1.320 -3.311; H 1.284 -1.971 -1.794; H 2.303 -0.977 -2.846; C -2.850 0.606 -0.617; N -1.874 -0.397 -0.261; C -2.374 -1.734 -0.484; H -2.437 1.605 -0.468; H -3.752 0.518 0.005; H -3.170 0.519 -1.665; H -1.608 -2.472 -0.237; H -2.679 -1.893 -1.529; H -3.252 -1.938 0.144"}}, {"species": "Cl", "name": "chlorine atom", "formula": "Cl", "smiles": "[Cl]", "spin": "doublet", "⟨S²⟩_in_ωB97M-V": 0.752}], "notes_on_the_results": {"doubts": ["Without the double hybrid the functionals' values of the reaction energy still span 47 kJ/mol, and no CCSD(T) decides between them."]}, "run_times": ["search over shapes, conformers and spins, with the learned potential OrbMol-v2, 2 runs (37 to 38 atoms): 358 to 682 s each on 4 vCPUs (AMD EPYC).", "PBE0-D3(BJ) relaxations and vibrations, in the DFT code, 2 runs (37 to 38 atoms): 632 to 754 s each on 16 vCPUs (AMD EPYC).", "single points in four functionals, with PBE0's charges and bond orders, in the DFT code, 2 runs (37 to 38 atoms): 331 to 771 s each on 16 vCPUs (AMD EPYC).", "PBE0-D3(BJ) relaxations and vibrations, in the DFT code (1 atoms): 5 s on 4 vCPUs (Intel Xeon).", "single points in four functionals, with PBE0's charges and bond orders, in the DFT code (1 atoms): 7 s on 4 vCPUs (Intel Xeon).", "PBE0 single points without and with spin–orbit coupling, in the DFT code, 2 runs (37 to 38 atoms): 47 to 182 s each on 16 vCPUs (AMD EPYC).", "PBE0 single points without and with spin–orbit coupling, in the DFT code (2 atoms): 3 s on 4 vCPUs (AMD EPYC).", "PBE0-D3(BJ) single points of the two unrelaxed fragments, in the DFT code (37 atoms): 80 s on 16 vCPUs (AMD EPYC)."]}